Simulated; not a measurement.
{"formula": "Zr2Ni2InSb", "space_group": "I-42d", "property": "Seebeck coefficient against doping and temperature", "of": {"carriers": "holes"}, "method": {"name": "Boltzmann equation at a constant relaxation time, on r²SCAN's bands with spin–orbit coupling", "program": "The DFT code and BoltzTraP2 26.3.1", "known_error": "In our tests on 18 doped crystals with gaps under 1 eV in r²SCAN, it missed 76 measured coefficients by 24 μV/K in the median, and nine in ten by under 100."}, "notes": ["BoltzTraP2 interpolated the bands from 214 k-points that symmetry leaves distinct, and misses further points near the edges by about 2 meV.", "The undoped values hang on the gap, and the coefficient above all on the assumption that electrons and holes have the same relaxation time. At 300 K they hold only for a perfect crystal, since a real one's defects can outnumber so few carriers. At 300 K the coefficient can be tens of μV/K off, since the sums count no state over 18 kT from the Fermi level.", "Each mass is that of one parabolic band with as many holes and the same conductivity or Seebeck coefficient. Those are of the holes alone, and count the undoped crystal's own among them.", "The values without an axis are for grains of all orientations side by side.", "While one sign of carrier conducts, the coefficient depends on how the relaxation time changes with energy, and not on its length. The second set of values has scattering in proportion to the density of states, which in doped crystals missed measurements by more, nearly always falling short, and sometimes had the wrong sign.", "Doping only moves the Fermi level in the static crystal's bands, which is crude at 10²¹ per cm³. Phonon drag and polarons are left out, and whether the crystal can be so doped or so heated isn't calculated.", "The remaining notes are on the crystal's structure and ground state.", "In an intermetallic compound, boride, carbide or silicide of a transition metal, the gap in r²SCAN can be too wide as well as too narrow."], "caution": "Some of these results are doubtful; see the notes after them.", "values": {"net_doping_per_cm3": [1e+18, 1e+19, 1e+20, 1e+21], "seebeck_coefficient_microvolt_per_K": {"300 K": [698, 499, 302, 119], "600 K": [-12, 522, 370, 176], "900 K": [-198, -91, 342, 210]}, "seebeck_coefficient_with_scattering_by_density_of_states_microvolt_per_K": {"300 K": [656, 458, 265, 95], "600 K": [-415, 359, 335, 144], "900 K": [-356, -330, 158, 174]}, "seebeck_coefficient_by_axis_microvolt_per_K": {"a": {"300 K": [703, 505, 308, 122], "600 K": [85, 535, 372, 176], "900 K": [-143, -25, 355, 209]}, "c": {"300 K": [674, 476, 279, 101], "600 K": [-283, 460, 361, 175], "900 K": [-325, -263, 277, 220]}}, "conductivity_over_relaxation_time_1e18_per_ohm_m_s": {"300 K": [0.02, 0.2, 1.9, 18], "600 K": [0.06, 0.17, 1.6, 15], "900 K": [0.77, 0.7, 1.4, 12]}, "conductivity_over_relaxation_time_by_axis_1e18_per_ohm_m_s": {"a": {"300 K": [0.024, 0.24, 2.4, 23], "600 K": [0.066, 0.21, 2.0, 19], "900 K": [0.81, 0.76, 1.8, 15]}, "c": {"300 K": [0.011, 0.11, 1.0, 8.0], "600 K": [0.048, 0.084, 0.76, 6.7], "900 K": [0.7, 0.58, 0.71, 5.6]}}, "undoped_seebeck_coefficient_microvolt_per_K": {"300 K": -390, "600 K": -246, "900 K": -208}, "undoped_seebeck_coefficient_with_scattering_by_density_of_states_microvolt_per_K": {"300 K": -898, "600 K": -493, "900 K": -357}, "undoped_seebeck_coefficient_by_axis_microvolt_per_K": {"a": {"300 K": -258, "600 K": -162, "900 K": -155}, "c": {"300 K": -697, "600 K": -436, "900 K": -330}}, "undoped_conductivity_over_relaxation_time_1e18_per_ohm_m_s": {"300 K": 7.3e-05, "600 K": 0.067, "900 K": 0.78}, "undoped_conductivity_over_relaxation_time_by_axis_1e18_per_ohm_m_s": {"a": {"300 K": 7.7e-05, "600 K": 0.07, "900 K": 0.82}, "c": {"300 K": 6.6e-05, "600 K": 0.061, "900 K": 0.72}}, "undoped_carriers_of_each_sign_per_cm3": {"300 K": 1200000000000000.0, "600 K": 1.2e+18, "900 K": 1.5e+19}, "fermi_level_below_the_valence_band_top_eV": {"300 K": [-0.15, -0.09, -0.03, 0.06], "600 K": [-0.32, -0.23, -0.11, 0.03], "900 K": [-0.36, -0.34, -0.21, -0.02]}, "conductivity_mass_in_electron_masses": {"300 K": [1.4, 1.4, 1.4, 1.6], "600 K": [1.7, 1.7, 1.7, 1.9], "900 K": [2.2, 2.2, 2.2, 2.3]}, "seebeck_mass_in_electron_masses": {"300 K": [4.9, 4.9, 4.8, 4.4], "600 K": [4.2, 4.2, 4.1, 3.9], "900 K": [3.7, 3.7, 3.7, 3.5]}, "highest_power_factor_over_relaxation_time_1e10_W_per_m_K2_s": {"300 K": 27, "600 K": 46, "900 K": 54}, "doping_at_that_power_factor_per_cm3": {"300 K": 5e+20, "600 K": 1e+21, "900 K": 1e+21}, "seebeck_coefficient_at_that_power_factor_microvolt_per_K": {"300 K": 164, "600 K": 179, "900 K": 210}, "gap_of_these_bands_eV": 0.6}, "structure": {"cell": {"a": 6.107, "c": 12.239}, "sites": [["Zr", "8c", 0, 0, 0.2459], ["Ni", "8d", 0.2598, 0.25, 0.125], ["In", "4a", 0, 0, 0], ["Sb", "4b", 0, 0, 0.5]], "relaxed_in": "r²SCAN", "starting_structure": "a calculated one from the Open Quantum Materials Database"}, "ground_state": {"method": "r²SCAN", "program": "dft", "energy_above_hull_meV_per_atom": 0, "magnetic_order": "none"}, "notes_on_the_results": {"notes": ["The undoped crystal's own electrons and holes change the coefficient by 10 μV/K or more up to 10¹⁹ per cm³ at 600 K and up to 10²⁰ at 900 K, and the second set's often at heavier doping and lower temperature too. Those values, of which some even have their sign reversed, hang on the gap, and on giving electrons and holes the same relaxation time. HSE06 gives these bands a gap of 0.58 eV.", "The bands have a gap of 0.60 eV, against a gap of 0.60 eV without spin–orbit coupling.", "Within 0.3 eV of their top, the valence bands have maxima at a point near k = (0.08, 0, 1) (4 valleys, in one spin–orbit branch), at Γ (one valley, shared by 2 bands), at Γ (one valley, 0.02 eV lower), at Γ (one valley, 0.06 eV lower) and further off at other points. Here k is in the reciprocal axes of the conventional cell. Valleys with a barrier of under 15 meV between them count as one. Where the coupling parts the spins, a valley that is named for a point may lie beside it.", "The highest power factor is sought among the dopings of 10¹⁷ to 10²¹ per cm³ that give the coefficient the carriers' own sign, and leave the Fermi level within 0.5 eV of the gap. At 900 K it is still rising at one of those limits."]}, "run_times": {"this_property": ["r²SCAN+SOC single point with band energies, 3 runs (12 atoms, 75 k-points): from 26 s (bands at 27 k-points) to 63 s (bands at 121 k-points) on 16 vCPUs (AMD EPYC), summing to 2.4 min.", "BoltzTraP2, band interpolation and Boltzmann transport (12 atoms, 24 bands, 214 irreducible k-points): 12 s on 4 vCPUs (AMD EPYC).", "BoltzTraP2, band interpolation and search for valleys (12 atoms, 24 bands, 214 irreducible k-points): 5 s on 4 vCPUs (AMD EPYC).", "Together these used 39 vCPU-minutes."]}}